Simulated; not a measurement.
{"formula": "AsPS3", "space_group": "Ima2", "property": "large polarons", "method": {"name": "r²SCAN+rVV10, by Fröhlich's model and Feynman's solution of it, from the band masses, the Born charges and the vibrations at Γ, with the response to a field in r²SCAN", "program": "dft", "known_error": "In our tests on six simple semiconductors and halides, the electrons' coupling lay within 20% of the value that follows from measurements in five (listed by Devreese, arXiv:cond-mat/0004497) and was half of it in CuCl (whose measured phonon we took from memory), and holes, edges of d or f bands and compounds of Pb, Bi or Po weren't tested."}, "notes": ["Spin–orbit coupling is left out. Where an edge is made of the levels of As, other than s levels, it can change that carrier's mass severalfold, and the other values change with the mass.", "Masses are in electron masses, at the polar phonons' energy from each band edge, and α is the Fröhlich coupling. The model leaves out short-range forces, which can trap a carrier whatever its α.", "Here k is in the reciprocal vectors of the cell that is given.", "The remaining notes are on the crystal's structure and ground state.", "The gap in r²SCAN+rVV10 is typically 20 to 30% too narrow, by our tests."], "caution": "Some of these results are doubtful; see the notes after them.", "values": {"electron_frohlich_coupling": 1.39, "electron_polaron_binding_meV": 31, "electron_polaron_mass_m_e": 1.3, "hole_frohlich_coupling": 1.26, "hole_polaron_binding_meV": 29, "hole_polaron_mass_m_e": 1.1, "mean_longitudinal_polar_phonon_meV": 22}, "structure": {"cell": {"a": 6.319, "b": 7.033, "c": 12.229}, "sites": [["As", "4b", 0.25, 0.1797, 0], ["P", "4b", 0.25, 0.6672, 0.4755], ["S", "4b", 0.25, 0.7817, 0.6202], ["S", "8c", -0.0005, 0.7413, 0.3709]], "relaxed_in": "r²SCAN+rVV10", "starting_structure": "a calculated one from the Alexandria database"}, "ground_state": {"method": "r²SCAN+rVV10", "program": "dft", "energy_above_hull_meV_per_atom": 103, "magnetic_order": "none"}, "notes_on_the_results": {"notes": ["ε∞ is 4.92 and ε₀ is 6.79, and 1/ε∞ − 1/ε₀, as a mean over directions, is 0.0499. The longitudinal polar modes that screen most lie between 10 and 62 meV. One mean stands for them only roughly.", "Electrons, at a point near k = (0.36, 0, 0): the conductivity mass is 0.97, and α uses ⟨√m⟩² = 1.1. Summed over the polar modes, α is 1.39, and with a mean phonon of 22 meV the length √(ħ/2mω) is 12.8 Å. The polaron is bound by 30.9 meV, and its mass is 1.3. With the band's anisotropy, the coupling is taken to add to the polaron's mass as α = 1.56 would in a round band. By direction and band, the masses run from about 0.63 to 2.6 or more, so one mass stands for them only roughly. Another valley at a point near k = (0, 0.5, 0.5), 0.13 eV further from the gap, is left out.", "Holes, at the zone-boundary point k = (0, 0, 1): the conductivity mass is 0.89, and α uses ⟨√m⟩² = 0.91. Summed over the polar modes, α is 1.26, and with a mean phonon of 22 meV the length √(ħ/2mω) is 13.6 Å. The polaron is bound by 28.7 meV, and its mass is 1.1. Another valley at a point near k = (0.29, 0.22, 0), 0.14 eV further from the gap, is left out.", "In this method a strain lowers the structure's energy, so it is mechanically unstable, and these values are for it undistorted."]}, "run_times": {"this_property": ["r²SCAN+rVV10 finite-difference Γ-point phonons with their ground state (10 atoms, 72 k-points): 57 s on 16 vCPUs (AMD EPYC).", "r²SCAN DFPT permittivity and Born charges with their ground state (10 atoms, 72 k-points, further k-points of its own for the field's response): 27 s on 16 vCPUs (Intel Xeon).", "r²SCAN+rVV10 single point with band energies, 2 runs (10 atoms, 32 k-points): 9 s (bands at 56 k-points) and 29 s (bands at 99 k-points) on 16 vCPUs (Intel Xeon).", "r²SCAN+rVV10 single point with band energies, 7 runs (10 atoms, 32 k-points): from 5 s (bands at 1 k-point) to 13 s (bands at 23 k-points) on 4 vCPUs, summing to 60 s.", "Together these used 37 vCPU-minutes."]}}